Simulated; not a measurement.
{"formula": "HgBeSe2", "space_group": "I-42d", "property": "point defect", "of": {"defect": "interstitial Hg"}, "method": {"name": "HSE06 supercell at one k-point, with the atoms held where r²SCAN left them after a search in PBEsol, and corrected for its size", "program": "VASP 6.6.1, with our DFT code for the band gap and the permittivities, and pydefect 0.10.1 for the correction"}, "notes": ["Charges from +2 to −2 were calculated, in a supercell of 48 atoms whose images lie 10.6 Å apart. There, at one mean-value k-point, away from Γ, VASP relaxed eleven defect structures with PBEsol, and then, with r²SCAN, the best at each charge that the defect held. A relaxation stops, often at its first step in the second functional, once it is predicted to gain under 4 meV more in the first or 8 meV in the second, and that gain is counted. One that runs out of steps may have up to 50 meV left. The size correction (after Kumagai and Oba) uses a static permittivity of 14.3 to 17.9 by axis.", "Only its likeliest places were calculated, so a lower one may have been missed. Only the nearest neighbours are listed, so longer bonds may be left out.", "The remaining notes are on the crystal's structure and ground state.", "The gap in r²SCAN is typically 20 to 30% too narrow, by our tests."], "caution": "Some of these results are doubtful; see the notes after them.", "structure": {"cell": {"a": 5.743, "c": 10.849}, "sites": [["Hg", "4a", 0, 0, 0], ["Be", "4b", 0, 0, 0.5], ["Se", "8d", 0.3128, 0.25, 0.125]], "relaxed_in": "r²SCAN", "starting_structure": "a calculated one from the Alexandria database"}, "values": {"host_band_gap_eV": 1.86, "stable_charges": null, "transition_levels": [{"charges": "+2/0", "above_valence_band_eV": null, "below_conduction_band_eV": null}]}, "ground_state": {"method": "r²SCAN", "program": "our DFT code", "energy_above_hull_meV_per_atom": 30, "magnetic_order": "none"}, "notes_on_the_results": {"notes": ["VASP then ran HSE06 on four of the defect's structures and on the perfect cell, with the atoms held. Those are the states that were stable in r²SCAN or might become so, and the hybrid hasn't tested any other charge. The valence-band top is the perfect cell's highest level, moved by r²SCAN's step from its k-point to the true top, and the gap of 1.9 eV is HSE06's by our DFT code. These values leave out spin–orbit coupling, which narrows the ground state's gap by 0.08 eV.", "As the Fermi level rises through the gap, the defect's charge seems to go from +2 to 0. (+2/0) isn't settled: at a charge of +1, the search for a trapped electron found only one that has at most a quarter of its orbital on any one atom, and whose depth this method can't give. Such a carrier can still be a small polaron that one atom shares with its neighbours. By r²SCAN or r²SCAN+rVV10, with the self-interaction taken out, most that we examined had over two thirds of their orbital on seven atoms. Whatever that state's energy, the charges +2 and 0 cross 1.61 eV above the valence-band top and 0.25 eV below the conduction-band bottom. The charge of 0 may not be stable at all, since the state at a charge of +1 may lie lower. No negative state was found to be stable in the gap (though the crossing (0/−1) lies only 0.42 eV inside the conduction band).", "Counting from the valence-band top, the study from r²SCAN's energies, in the same gap, has (+2/0) unsettled at 1.51 eV.", "At a charge of +2, it has 2 Se at 2.44 Å and 1 Hg at 2.83 Å, and one Hg atom has moved 1.4 Å away from it. At a charge of 0, it has 2 Be at 2.61 to 3.18 Å, 2 Hg at 2.63 to 2.85 Å and 4 Se at 2.72 to 3.12 Å, and one Hg atom has moved 0.9 Å away from it."], "on_the_method": {"known_error": "This sort of defect wasn't checked systematically, but donors' levels deeper than 0.1 eV were 0.3 eV from measured ones on average, and anion vacancies' 0.5 eV."}}, "run_times": {"this_property": ["Our DFT code, r²SCAN single point (8 atoms, 75 k-points): 6 s on 4 vCPUs (AMD EPYC).", "Our DFT code, HSE06 single point with band energies (8 atoms, 75 k-points, bands at 1 k-point): 32 s on 16 vCPUs (AMD EPYC).", "Our DFT code, r²SCAN single point with band energies (8 atoms, 5×5×5 k-mesh, bands at 4 k-points): 8 s on 4 vCPUs (AMD EPYC).", "Our DFT code, r²SCAN DFPT Γ-point phonons, permittivity and Born charges with their ground state (8 atoms, 147 k-points, further k-points of its own for the field's response): 46 s on 16 vCPUs (AMD EPYC).", "pydefect, finite-size charge corrections, 21 runs: 2 to 4 s each on 4 vCPUs, summing to 51 s.", "Its runs, timed or not, include those on the perfect crystal, and the semilocal search for the defect's structures."]}}